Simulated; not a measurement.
{"step": "Ti(N(CH3)2)2Cl2* + H* → Ti(N(CH3)2)2Cl* + HCl*", "face": "C54-TiSi₂(111)", "about": "Part of a network of reactions for the thermal atomic layer deposition of TiSi2 on itself. The slab was cut from the crystal at rev-vdW-DF2's lattice (a = 4.805, b = 8.267, c = 8.541 Å), and is 6.9 Å thick, with its lowest 42% of atoms held and Si outermost. In rev-vdW-DF2 it had the lowest surface energy of 26 endings of 9 low-index faces that aren't polar, each in its smallest cell, at chemical potentials midway between those of the film's equilibria with its two neighbouring solids. In rev-vdW-DF2's tests of this slab with Cl, CO and an adatom, a finer k-mesh than the energies' moved an energy of adsorption by up to 0.01 eV (1.1%), a wider cell (where the site was the same) by 0.006 eV (0.5%), and more held layers by 0.04 eV (3.5%), where the percentages are of those energies' mean size. The film is taken to be this form of the crystal, though it may grow in another, or be amorphous.", "method": "Plane-wave PAW DFT in our DFT code. rev-vdW-DF2 made the structures and vibrations, from starts that learned potentials proposed, and r²SCAN+rVV10, optB88-vdW and RPBE are single points on those structures. optB88-vdW is close kin to rev-vdW-DF2, so their agreement shows little, and RPBE has no dispersion, so it binds large fragments too weakly. A star marks what is adsorbed. Each fragment is alone in its cell on a clean face, where a film that grows is crowded and rough. Energies are electronic, with no zero-point energy unless they say so. The slab is Ti24Si48, with its lowest 30 atoms held, in a cell of 1.36 nm² by 25 Å, with a dipole correction. Its k-mesh is 2×2 shifted for structures and 3×3 for energies, which are extrapolated from a Gaussian smearing of 0.2 eV. Each energy had a search for lower electronic states. rev-vdW-DF2's also tested for a magnet, and the other methods have spin only where it found one. Wavenumbers are with the slab held still, so by the reduced mass the stretch of a bond to one of its atoms is too low, by up to about half where that atom is much the lighter. Reactants and products are each at their lowest found, and apart, from runs that aren't among those timed here. For a metal complex that any cycle doses, a whole silane, H2, O2, O3 and N2O, that is only among the forms in which it lands from the gas. Atoms count as bonded within 1.22 times the sum of their covalent radii plus 0.1 Å, and hollows of different stacking aren't told apart.", "search": "The learned potential PET-MAD began 18 scans and 40 guesses with the bonds half made, and refined the lowest, which it also tried at 24 other places. Another learned potential climbed from 32 copies of the lowest tops. DFT tried 3 of the lowest paths, and a lower one may exist. Moves between sites and conformers are taken to be faster than the step. One calculator jumped between all these structures, which is the likely cause of any warning on its trajectory's energy.", "known_errors": ["Against 15 barriers of small molecules on Ru, Rh, Ir and NiAl, derived from measurements (three are those of functionals that match molecular beams, one of them RPBE), the mean absolute error was 0.41 eV (46% of the mean size) in rev-vdW-DF2, 0.50 (55%) in r²SCAN+rVV10, 0.35 (39%) in optB88-vdW and 0.16 (18%) in RPBE. On average rev-vdW-DF2 put the 7 from the gas 0.56 eV (77%) too low, the 5 splittings on the surface 0.29 eV (31%) too low and the 3 recombinations 0.28 eV (22%) too high. In rev-vdW-DF2, 29 differences between them of over 0.2 eV (0.87 on average) were 58% off, and 86% had the right sign. So rev-vdW-DF2 missed our pass mark (0.2 eV and 25%, with differences under 50% off and 85% right in sign). RPBE met it. Trends between faces are barely tested. No measured case had a halogen, a precursor or a large ligand, or was on Mo or a silicide.", "In all 26 whole reactions that were checked against tabulated enthalpies (of metal halides, carbonyls and RuO₄), all four methods put the way from the gaseous precursor to the film too far uphill, by a mean 1.6 to 1.9 eV a molecule (47% to 57% of the mean size). Their spread doesn't show this error, and how it's shared among the steps is unknown.", "A random 162 steps were searched again on PET-MAD alone, about three times as hard and from another seed. In rev-vdW-DF2 its top was over 0.1 eV lower (about 14% of a typical barrier) in 24, and that much higher in 11. Only 10 of the lower ones were converged saddles that lead to the products, and those were at most 0.5 eV lower.", "As a test of the program alone, VASP made r²SCAN+rVV10 single points on the same structures for 1099 steps of smaller fragments without spin. Its barriers differed from our DFT code's by a mean 0.004 eV (0.6% of their mean size), and by at most 0.03."], "outcome": "The top is a saddle that was converged on DFT's forces, with a negative curvature along its mode. DFT relaxations from its two sides gave the structures before and after it. Those could stop at 0.05 eV/Å, so either may be a shelf and no true minimum.", "top_above_the_reactants_eV": {"rev-vdW-DF2": 1.86, "r²SCAN+rVV10": 1.98, "optB88-vdW": 1.92, "RPBE": 1.67, "range": "0.31 eV, 17% of their mean size (0.12 eV without RPBE)"}, "reaction_energy_eV": {"rev-vdW-DF2": 1.53, "r²SCAN+rVV10": 1.69, "optB88-vdW": 1.6, "RPBE": 1.12, "range": "0.57 eV, 38% of their mean size (0.16 eV without RPBE)", "signs": "agree"}, "rates": {"about": "By transition-state theory, at kT/h over the highest in free energy of the top and the two sides, with no tunnelling, diffusion or count of equivalent paths. Where two fragments meet, a constant is per site, and is to be multiplied by both coverages. The adsorbate's atoms vibrate harmonically on a rigid slab, with imaginary modes and those under 50 cm⁻¹ raised to that, which understates the entropy of what is loosely bound.", "°C": [200, 300, 400], "forward": {"rev-vdW-DF2_zero_point_change_to_the_top_eV": -0.05, "rev-vdW-DF2_prefactor_over_the_top_at_300_°C_per_s": "2.0e+13", "log10_rate_constant_per_s": {"rev-vdW-DF2": [-6.1, -2.6, -0.2], "r²SCAN+rVV10": [-7.4, -3.7, -1.1], "optB88-vdW": [-6.7, -3.1, -0.6], "RPBE": [-4.0, -0.9, 1.2], "range": [3.4, 2.8, 2.3], "range_without_RPBE": [1.3, 1.1, 0.9]}}, "backward": {"rev-vdW-DF2_zero_point_change_to_the_top_eV": 0.01, "rev-vdW-DF2_prefactor_over_the_top_at_300_°C_per_s": "1.4e+11", "log10_rate_constant_per_s": {"rev-vdW-DF2": [7.6, 8.2, 8.6], "r²SCAN+rVV10": [7.9, 8.5, 8.8], "optB88-vdW": [7.7, 8.3, 8.7], "RPBE": [5.4, 6.3, 7.0], "range": [2.5, 2.2, 1.8], "range_without_RPBE": [0.3, 0.3, 0.2]}}}, "in_rev-vdW-DF2": {"apart": {"Ti(N(CH3)2)2Cl2*": "Ti to 2 Si and 1 Ti; N to 1 Si (×2)", "H*": "H to 1 Si and 1 Ti", "Ti(N(CH3)2)2Cl*": "Ti to 3 Si and 2 Ti; N to 1 Si (×2)", "HCl*": "no bond to the slab"}, "along_the_path": {"before": {"eV_against_the_top_on_the_structures_mesh": -1.8, "parting_Ti1–Cl21_Å": 2.25, "forming_Cl21–H22_Å": 2.99, "bonded": "Ti to 2 Si and 1 Ti; N to 1 Si (×2); H to 1 Si and 1 Ti"}, "top": {"eV_against_the_top_on_the_structures_mesh": 0.0, "parting_Ti1–Cl21_Å": 3.54, "forming_Cl21–H22_Å": 1.36, "bonded": "Ti to 3 Si and 1 Ti; N to 1 Si (×2)"}, "after": {"eV_against_the_top_on_the_structures_mesh": -0.45, "parting_Ti1–Cl21_Å": 5.73, "forming_Cl21–H22_Å": 1.34, "bonded": "Ti to 3 Si and 1 Ti; N to 1 Si (×2)"}}, "at_the_top": {"bonds_to_the_slab_Å": {"Ti1–Ti(s)": [2.65], "Ti1–Si(s)": [2.76, 2.84, 3.1], "N6–Si(s)": [1.89], "N15–Si(s)": [1.89]}, "own_bonds_Å": {"Ti1–N6": 2.22, "C2–N6": 1.49, "N6–C7": 1.48, "Ti1–N15": 2.21, "C11–N15": 1.49, "N15–C16": 1.49, "Ti1–Cl20": 2.27, "Cl21–H22": 1.36}, "bader_charge_e": -0.7, "bader_charges_e": {"Ti1": 1.43, "C2": 0.29, "N6": -1.38, "C7": 0.29, "C11": 0.29, "N15": -1.37, "C16": 0.29, "Cl20": -0.59, "Cl21": -0.4}, "work_function_eV": {"clean": 4.68, "with_it": 4.03}, "d_band_centre_of_the_bonded_atoms_when_clean_eV": 1.13, "largest_move_of_a_slab_atom_Å": 0.25, "wavenumbers_cm-1": "71i 47 48 74 76 81 112 116 164 166 197 203 217 233 238 250 253 265 273 281 294 311 323 365 433 442 450 495 497 870 877 1005 1010 1070 1070 1087 1089 1129 1130 1199 1202 1389 1389 1414 1414 1419 1422 1431 1431 1439 1442 1449 1450 1961 2905 2910 2911 2913 2966 2971 2980 2987 3032 3035 3054 3055", "structure_Å": "Ti1 0.00 0.00 1.63; C2 -1.03 -2.89 2.52; H3 -0.75 -2.81 3.58; H4 -0.16 -3.22 1.94; H5 -1.84 -3.63 2.41; N6 -1.52 -1.57 2.03; C7 -2.77 -1.24 2.77; H8 -3.45 -2.11 2.73; H9 -3.27 -0.38 2.31; H10 -2.54 -1.01 3.82; C11 0.54 2.99 2.75; H12 1.24 3.85 2.74; H13 0.34 2.71 3.80; H14 -0.40 3.31 2.28; N15 1.14 1.85 2.02; C16 2.54 1.68 2.51; H17 2.52 1.36 3.56; H18 3.07 0.92 1.92; H19 3.08 2.64 2.43; Cl20 1.57 -1.26 2.67; Cl21 -2.63 2.08 2.78; H22 -3.12 2.46 1.57; Ti(s) -0.18 0.14 -1.01; Si(s) 1.72 -1.37 -0.55; Si(s) -1.75 -1.54 0.16; Si(s) 1.11 2.16 0.15"}}, "run_times": ["a search for a fragment's poses with the learned potential PET-MAD (93 atoms): 564 s on 16 vCPUs (AMD EPYC).", "a search for a step's saddles with the learned potential PET-MAD (94 atoms): 2,149 s on 16 vCPUs (AMD EPYC).", "rev-vdW-DF2 search for a saddle and its ends in our DFT code, with the learned potential PET-MAD choosing the steps, 2 runs (94 atoms): 826 to 1,735 s each on 16 vCPUs (AMD EPYC).", "rev-vdW-DF2 relaxation of a slab in our DFT code (72 atoms): 25 s on 16 vCPUs (AMD EPYC).", "rev-vdW-DF2 single point on a slab in our DFT code, with a search for lower electronic states, 3 runs (72 to 94 atoms): 14 to 272 s each on 16 vCPUs (AMD EPYC).", "r²SCAN+rVV10 single point on a slab in our DFT code, with a search for lower electronic states, 2 runs (72 to 94 atoms): 85 to 161 s each on 16 vCPUs (AMD EPYC).", "optB88-vdW single point on a slab in our DFT code, with a search for lower electronic states, 2 runs (72 to 94 atoms): 27 to 67 s each on 16 vCPUs (AMD EPYC).", "RPBE single point on a slab in our DFT code, with a search for lower electronic states, 2 runs (72 to 94 atoms): 19 to 40 s each on 16 vCPUs (AMD EPYC).", "searches for saddles and their ends with a learned potential, and not DFT (94 atoms): 42 s on one shared H100.", "rev-vdW-DF2 force constants of an adsorbate by finite differences in our DFT code, 4 runs (94 atoms): 527 to 982 s each on 16 vCPUs (AMD EPYC)."]}